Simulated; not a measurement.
{"material": "amorphous SiO₂/largely crystalline HfO₂ with an oxide layer of 75% Pb and 25% Ta", "family": "dipole layers between amorphous silica and largely crystalline hafnia", "design": {"dopant": "Pb", "codopant": "Ta", "share": 25}, "added_cations_1e14_per_cm2": {"Pb": 5.44, "Ta": 1.81}, "method": "Learned potentials made this structure. NEP89 quenched the two films, and PET-MAD relaxed them, and then, with every mass set to 25 u, melted the middle of the stack at 5000 K, held it at 3200 K for 4.5 ps, cooled it to 1400 K in 9 ps and then to 100 K, and relaxed it. r²SCAN at 500 eV (PAW, Γ point, dipole correction) then relaxed it for up to 12 steps, towards 0.12 eV/Å. Atoms tagged 0 stayed where the potentials put them, and those tagged 2 moved as one body. The undoped stacks' and crystalline oxides' values were calculated beforehand in the DFT code, with the same PAW files. A threshold shift is the vacuum step of a blank, which is the same stack with a layer of HfO₂, less this stack's.", "check_against_measurements": "This method missed its check: for six elements, differences between mean shifts were 0.32 V off, where 0.25 was allowed and predicting no change gives 0.44. That supports a large change's direction, and not its size. The other quantities are unchecked. No measured shift was compared for Pb.", "limits": "There is no silicon channel, gate metal or fixed charge, and the layer was put at the interface by hand. The potentials have no explicit long-range electrostatics. PET-MAD's energies favour large dipoles more than r²SCAN's do, so it probably exaggerates differences between layers. The slab's free faces can set its gap. The melt's height is fixed by an assumed volume for each oxide, which the added thickness mostly repeats.", "note": "This is one small glass. Its step scatters from glass to glass by 0.6 to 1.2 V, depending on the layer, so only the mean of many is a prediction. A state's shares are as the DFT code divides it among the atoms, and another division would give other shares.", "zero_of_the_shifts": "The blank only adds HfO₂ to HfO₂, which should shift nothing, yet its vacuum step lies 0.26 ± 0.05 V from that of the stack with no layer, for an unknown cause. So the zero of these shifts is unsure by about that much, and those from the blank were mostly more negative than the measured ones.", "threshold_shift_of_all_cells_V": {"mean": -0.718, "standard_error": 0.073, "cells": 128, "mean_from_the_stack_with_no_layer": -0.453}, "r2SCAN": {"vacuum_step_hafnia_less_silica_eV": -0.888, "slab_gap_eV": 3.389, "highest_filled_state_shares": {"O": 0.7, "Si": 0.0, "Hf": 0.05, "Pb": 0.26, "Ta": 0.0}, "lowest_empty_state_shares": {"O": 0.4, "Si": 0.01, "Hf": 0.03, "Pb": 0.46, "Ta": 0.09}, "threshold_shift_V": -1.008, "largest_force_left_eV_per_angstrom": 0.052, "dopants": {"Pb": {"effective_coordination_number": 3.23, "oxygen_bond_angstrom": 2.338, "share_of_its_oxygens_on_Si": 0.38, "share_of_its_oxygens_on_Hf": 0.56}, "Ta": {"effective_coordination_number": 4.77, "oxygen_bond_angstrom": 1.924, "share_of_its_oxygens_on_Si": 0.5, "share_of_its_oxygens_on_Hf": 0.5}}, "Si_O_Si_bridges": 43, "oxygens_on_one_Si": 10, "O_O_bonds": 0}, "structure_from_the_learned_potentials": {"cell_angstrom": [10.5, 10.5, 30.0], "elements": "O O O O Si Si O Si Si Si Si O O Si O O O O Si O O O Si O O O Si Si O Si Si Si Si O O O O Si O O O Si O Si O O O O Si O O O O O O Si Si O Si O O O O O Si O O O O Si O O Hf O O O O O O O O O O O O O O Hf O Hf O Hf O O Hf O O O O O Hf Hf O Hf O O O O O Hf O Hf Hf Hf O Hf O Hf O Hf O O O O O O Hf Hf Hf O Hf O O O Hf Hf Hf O O O O Hf Hf O O O O O Pb Pb Ta O Pb O O O Ta O Pb Pb O Pb O", "tags": "1110011010111111010010010010010001010111011110111000001101001110101001011121111211222112221122121211212122222221122212121212111222121121211211121111111111111111111", "positions_angstrom": [[3.587, 1.87, 12.094], [0.841, 6.188, 13.579], [0.951, 1.369, 12.439], [1.158, 9.436, 7.5], [10.282, 9.322, 8.306], [8.165, 6.214, 11.878], [1.531, 10.095, 14.324], [3.871, 9.848, 6.814], [2.054, 1.987, 11.433], [7.702, 5.45, 6.765], [3.514, 0.365, 9.607], [4.71, 6.597, 11.453], [1.437, 6.227, 11.114], [0.736, 5.815, 15.141], [4.012, 10.218, 13.538], [8.316, 2.02, 12.55], [6.388, 6.367, 6.566], [0.406, 8.512, 12.251], [8.786, 3.986, 9.159], [4.925, 8.612, 6.644], [10.243, 4.563, 9.657], [4.45, 1.598, 9.135], [5.206, 7.167, 7.327], [3.472, 8.657, 15.529], [5.641, 7.363, 8.892], [8.546, 9.056, 5.726], [2.865, 9.202, 14.147], [4.771, 2.083, 7.622], [7.656, 3.997, 6.031], [1.258, 4.85, 10.205], [1.164, 9.407, 5.888], [3.706, 4.853, 8.222], [9.131, 0.048, 6.129], [4.856, 4.932, 9.402], [3.899, 6.18, 7.287], [7.904, 3.316, 10.327], [9.299, 10.493, 7.759], [7.788, 3.444, 11.941], [6.123, 0.651, 12.256], [9.006, 7.37, 11.106], [9.624, 7.906, 7.845], [9.629, 8.852, 11.312], [2.686, 7.942, 13.078], [7.678, 0.549, 12.797], [4.162, 10.131, 10.899], [0.422, 7.996, 5.48], [2.107, 1.052, 10.09], [7.014, 5.954, 10.757], [5.56, 6.246, 10.11], [3.931, 3.467, 7.39], [6.352, 2.299, 7.49], [4.395, 0.877, 6.579], [0.125, 0.099, 5.422], [2.744, 9.601, 5.629], [7.709, 6.766, 13.327], [0.818, 1.033, 14.042], [9.46, 7.758, 6.21], [10.478, 4.405, 15.359], [7.792, 2.586, 6.836], [8.871, 6.288, 5.99], [8.811, 4.738, 12.219], [6.367, 3.776, 12.591], [9.864, 1.157, 14.683], [8.246, 1.367, 5.847], [4.52, 0.507, 12.223], [8.867, 2.793, 8.048], [1.754, 3.548, 11.088], [2.251, 5.004, 8.921], [7.91, 5.144, 8.371], [1.352, 7.207, 12.44], [3.472, 9.816, 8.402], [10.259, 9.398, 9.918], [2.132, 2.367, 19.104], [3.296, 8.046, 18.854], [1.524, 9.499, 24.575], [0.46, 8.162, 18.639], [7.951, 6.465, 16.979], [0.406, 5.969, 20.394], [5.782, 5.985, 20.535], [6.767, 6.001, 24.577], [5.753, 9.523, 20.644], [0.784, 3.352, 17.79], [1.839, 7.749, 22.758], [9.582, 9.504, 24.525], [9.578, 6.008, 24.532], [8.519, 0.713, 19.074], [8.487, 2.52, 20.878], [5.619, 0.751, 24.146], [4.369, 4.258, 22.565], [8.211, 6.005, 23.056], [8.468, 9.475, 20.914], [4.614, 7.726, 20.392], [4.369, 0.752, 22.56], [7.095, 4.253, 22.762], [7.248, 5.986, 19.038], [7.094, 0.753, 22.761], [3.289, 6.071, 20.864], [4.325, 6.011, 24.523], [8.418, 6.024, 20.867], [3.266, 4.082, 19.049], [5.623, 4.253, 24.149], [4.682, 0.762, 20.465], [7.093, 7.753, 22.764], [4.689, 4.271, 20.396], [1.842, 0.751, 22.758], [9.621, 0.753, 22.571], [9.581, 2.503, 24.526], [6.768, 9.503, 24.578], [1.84, 4.255, 22.752], [2.957, 9.501, 23.042], [4.326, 9.504, 24.515], [9.923, 0.799, 20.46], [9.428, 8.079, 17.167], [0.376, 0.751, 24.152], [9.62, 4.255, 22.573], [5.619, 7.752, 24.15], [7.832, 1.925, 16.888], [0.377, 4.252, 24.153], [8.528, 7.827, 19.01], [0.374, 7.75, 24.156], [0.526, 9.479, 20.839], [1.523, 5.998, 24.576], [3.22, 9.547, 20.945], [1.524, 2.505, 24.569], [5.816, 2.496, 20.515], [3.363, 0.594, 18.835], [7.339, 2.514, 19.028], [2.96, 6.003, 23.044], [8.209, 9.503, 23.054], [4.326, 2.504, 24.514], [9.775, 4.28, 20.503], [6.768, 2.502, 24.573], [2.252, 5.264, 15.711], [7.652, 9.475, 17.03], [8.211, 2.502, 23.052], [9.878, 7.78, 20.509], [2.958, 2.504, 23.04], [5.982, 0.75, 18.692], [8.602, 4.24, 18.899], [9.622, 7.75, 22.572], [3.234, 2.32, 20.89], [1.924, 9.506, 19.358], [7.195, 9.522, 19.188], [4.368, 7.751, 22.562], [0.854, 0.687, 18.958], [7.515, 0.11, 14.363], [1.703, 2.212, 14.734], [0.157, 7.031, 15.978], [4.293, 6.772, 16.426], [5.723, 7.852, 13.183], [8.538, 0.438, 16.008], [6.029, 7.758, 18.807], [2.002, 6.035, 18.814], [6.104, 4.259, 18.687], [3.091, 2.514, 16.981], [5.268, 6.089, 14.514], [1.646, 3.434, 16.17], [10.029, 9.868, 16.521], [4.554, 0.68, 16.862], [7.713, 5.135, 15.2], [8.569, 9.907, 11.989], [4.396, 4.675, 12.861], [0.543, 2.697, 20.43]]}, "structure_after_r2SCAN": {"cell_angstrom": [10.5, 10.5, 30.0], "elements": "O O O O Si Si O Si Si Si Si O O Si O O O O Si O O O Si O O O Si Si O Si Si Si Si O O O O Si O O O Si O Si O O O O Si O O O O O O Si Si O Si O O O O O Si O O O O Si O O Hf O O O O O O O O O O O O O O Hf O Hf O Hf O O Hf O O O O O Hf Hf O Hf O O O O O Hf O Hf Hf Hf O Hf O Hf O Hf O O O O O O Hf Hf Hf O Hf O O O Hf Hf Hf O O O O Hf Hf O O O O O Pb Pb Ta O Pb O O O Ta O Pb Pb O Pb O", "tags": "1110011010111111010010010010010001010111011110111000001101001110101001011121111211222112221122121211212122222221122212121212111222121121211211121111111111111111111", "positions_angstrom": [[3.549, 1.88, 12.051], [0.808, 6.181, 13.45], [0.908, 1.324, 12.339], [1.158, 9.436, 7.5], [10.282, 9.322, 8.306], [8.162, 6.227, 11.854], [1.511, 10.091, 14.269], [3.871, 9.848, 6.814], [2.022, 2.0, 11.382], [7.702, 5.45, 6.765], [3.486, 0.382, 9.588], [4.687, 6.617, 11.443], [1.435, 6.278, 11.033], [0.723, 5.81, 15.007], [4.001, 10.239, 13.509], [8.274, 2.025, 12.496], [6.388, 6.367, 6.566], [0.38, 8.537, 12.228], [8.786, 3.986, 9.159], [4.925, 8.612, 6.644], [10.235, 4.568, 9.651], [4.45, 1.598, 9.135], [5.206, 7.167, 7.327], [3.478, 8.671, 15.474], [5.641, 7.363, 8.892], [8.546, 9.056, 5.726], [2.852, 9.21, 14.099], [4.771, 2.083, 7.622], [7.656, 3.997, 6.031], [1.25, 4.868, 10.19], [1.164, 9.407, 5.888], [3.706, 4.853, 8.222], [9.131, 0.048, 6.129], [4.852, 4.936, 9.402], [3.899, 6.18, 7.287], [7.878, 3.329, 10.305], [9.299, 10.493, 7.759], [7.748, 3.458, 11.915], [6.085, 0.661, 12.176], [9.004, 7.369, 11.061], [9.624, 7.906, 7.845], [9.608, 8.856, 11.282], [2.672, 7.959, 13.025], [7.636, 0.555, 12.717], [4.092, 10.128, 10.885], [0.422, 7.996, 5.48], [2.082, 1.1, 10.016], [6.993, 5.968, 10.755], [5.539, 6.256, 10.111], [3.931, 3.467, 7.39], [6.352, 2.299, 7.49], [4.395, 0.877, 6.579], [0.125, 0.099, 5.422], [2.744, 9.601, 5.629], [7.736, 6.795, 13.303], [0.79, 1.016, 13.947], [9.46, 7.758, 6.21], [10.454, 4.412, 15.221], [7.792, 2.586, 6.836], [8.871, 6.288, 5.99], [8.78, 4.74, 12.198], [6.326, 3.79, 12.558], [9.829, 1.144, 14.576], [8.246, 1.367, 5.847], [4.481, 0.521, 12.183], [8.867, 2.793, 8.048], [1.727, 3.574, 11.092], [2.251, 5.004, 8.921], [7.91, 5.144, 8.371], [1.342, 7.24, 12.368], [3.472, 9.816, 8.402], [10.264, 9.409, 9.908], [2.114, 2.367, 18.915], [3.258, 8.044, 18.662], [1.506, 9.51, 24.375], [0.43, 8.167, 18.452], [7.904, 6.475, 16.817], [0.38, 5.977, 20.199], [5.757, 6.007, 20.346], [6.749, 6.012, 24.378], [5.735, 9.535, 20.461], [0.754, 3.326, 17.606], [1.821, 7.76, 22.558], [9.564, 9.515, 24.325], [9.56, 6.02, 24.332], [8.508, 0.723, 18.854], [8.467, 2.526, 20.672], [5.601, 0.763, 23.946], [4.351, 4.27, 22.365], [8.193, 6.016, 22.856], [8.456, 9.497, 20.708], [4.582, 7.743, 20.202], [4.351, 0.763, 22.36], [7.077, 4.265, 22.562], [7.225, 5.995, 18.867], [7.076, 0.764, 22.562], [3.263, 6.088, 20.658], [4.307, 6.022, 24.323], [8.397, 6.03, 20.673], [3.223, 4.1, 18.869], [5.605, 4.264, 23.95], [4.654, 0.771, 20.272], [7.075, 7.764, 22.564], [4.661, 4.289, 20.201], [1.824, 0.763, 22.558], [9.603, 0.764, 22.372], [9.563, 2.514, 24.327], [6.75, 9.514, 24.378], [1.822, 4.266, 22.552], [2.939, 9.512, 22.842], [4.308, 9.515, 24.315], [9.899, 0.809, 20.26], [9.399, 8.083, 16.996], [0.358, 0.762, 23.953], [9.602, 4.266, 22.373], [5.601, 7.763, 23.95], [7.744, 1.971, 16.724], [0.359, 4.263, 23.953], [8.49, 7.835, 18.83], [0.356, 7.761, 23.956], [0.514, 9.483, 20.652], [1.505, 6.009, 24.376], [3.2, 9.559, 20.74], [1.506, 2.516, 24.369], [5.786, 2.511, 20.324], [3.342, 0.596, 18.626], [7.306, 2.54, 18.848], [2.942, 6.014, 22.844], [8.191, 9.514, 22.854], [4.308, 2.515, 24.314], [9.755, 4.285, 20.31], [6.75, 2.514, 24.374], [2.244, 5.284, 15.547], [7.586, 9.48, 16.844], [8.193, 2.514, 22.852], [9.86, 7.792, 20.319], [2.94, 2.515, 22.84], [5.956, 0.756, 18.521], [8.57, 4.253, 18.705], [9.604, 7.761, 22.372], [3.209, 2.32, 20.69], [1.896, 9.518, 19.163], [7.165, 9.534, 19.012], [4.35, 7.762, 22.362], [0.831, 0.694, 18.773], [7.471, 0.104, 14.274], [1.685, 2.205, 14.591], [0.124, 7.029, 15.828], [4.336, 6.806, 16.405], [5.741, 7.868, 13.186], [8.49, 0.459, 15.903], [5.986, 7.777, 18.609], [1.959, 6.046, 18.618], [6.063, 4.279, 18.502], [3.107, 2.554, 16.804], [5.286, 6.091, 14.463], [1.64, 3.446, 16.009], [9.986, 9.885, 16.416], [4.567, 0.718, 16.662], [7.725, 5.076, 15.112], [8.523, 9.906, 11.921], [4.36, 4.712, 12.858], [0.52, 2.711, 20.232]]}, "run_times": ["melt and quench of 2 cells with the learned potential PET-MAD, 64 runs (163 atoms): 2,686 to 6,185 s each on 4 vCPUs (AMD EPYC).", "r²SCAN relaxation, 128 runs (163 atoms): 104 to 767 s each on 16 vCPUs (AMD EPYC, Intel Xeon).", "HSE06 single point, 4 runs (163 atoms): 394 to 766 s each on 16 vCPUs (AMD EPYC, Intel Xeon)."]}